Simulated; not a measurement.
{"formula": "Hf2ZrC3", "space_group": "Pnma", "property": "electric field gradients and quadrupole couplings", "method": {"name": "r²SCAN", "program": "dft", "known_error": "In our tests on 74 crystals, 83 quadrupole couplings of various elements lay typically 10% from the measured ones, and within 25% four times in five, though small ones can be far off."}, "notes": ["The gradients are for atoms at rest. Vzz is the tensor's principal value of largest size. A coupling is the size of eQVzz/h, for the isotope's tabulated quadrupole moment Q (Stone, IAEA, INDC(NDS)-0833, 2021). A site's number counts its element's sites in the structure's order.", "Spin–orbit coupling is left out, which can move the gradients at and beside Hf. In our tests it moved some heavy elements' by next to nothing, and Bi's in Bi₂Se₃ by over half."], "caution": "Some of these results are doubtful; see the notes after them.", "values": {"sites": {"Hf1": {"Vzz_1e21_V_per_m2": 0.25, "asymmetry": 0.1, "Vzz_axis": "along b (towards a neighbouring C)", "isotope": "177Hf", "quadrupole_coupling_size_MHz": 20.1, "highest_NQR_line_MHz": 4.3}, "Hf2": {"Vzz_1e21_V_per_m2": 0.93, "asymmetry": 0.14, "Vzz_axis": "along b (towards a neighbouring C)", "isotope": "177Hf", "quadrupole_coupling_size_MHz": 75.4, "highest_NQR_line_MHz": 16.1}, "Zr": {"Vzz_1e21_V_per_m2": -0.33, "asymmetry": 0.13, "isotope": "91Zr", "quadrupole_coupling_size_MHz": 1.41, "highest_NQR_line_MHz": 0.421}, "C1": {"Vzz_1e21_V_per_m2": -0.01}, "C2": {"Vzz_1e21_V_per_m2": 0.03}, "C3": {"Vzz_1e21_V_per_m2": 0.02}}}, "structure": {"cell": {"a": 6.596, "b": 4.665, "c": 9.894}, "sites": [["Hf", "4c", 0.1246, 0.25, 0.0834], ["Hf", "4c", 0.125, 0.25, 0.7499], ["Zr", "4c", 0.1254, 0.25, 0.4168], ["C", "4c", 0.3732, 0.25, 0.9158], ["C", "4c", 0.375, 0.25, 0.2498], ["C", "4c", 0.3768, 0.25, 0.5844]], "relaxed_in": "r²SCAN", "starting_structure": "a calculated one from the Alexandria database"}, "ground_state": {"method": "r²SCAN", "program": "dft", "energy_above_hull_meV_per_atom": 4, "magnetic_order": "none"}, "notes_on_the_results": {"notes": ["At Hf1, a coarser mesh of k-points changes the gradient by 20%.", "At Hf2, a coarser mesh of k-points changes the gradient by 8%.", "At Zr, C1, C2 and C3, a coarser mesh of k-points may change the gradient by up to a quarter, or by 0.04 × 10²¹ V/m² where it is small.", "At C1 the asymmetry comes out as 0.77. Only Vzz is given as a value, and it shows only that the gradient is near zero, since in a metal so small a one may be mostly the k-mesh's noise.", "At C2 the asymmetry comes out as 0.76. Only Vzz is given as a value, and it shows only that the gradient is near zero, since in a metal so small a one may be mostly the k-mesh's noise.", "At C3 the asymmetry comes out as 0.63. Only Vzz is given as a value, and it shows only that the gradient is near zero, since in a metal so small a one may be mostly the k-mesh's noise."]}, "run_times": {"this_property": ["r²SCAN single point with electric field gradients, 2 runs (24 atoms): 26 s (288 k-points) and 38 s (630 k-points) on 16 vCPUs (AMD EPYC)."]}}